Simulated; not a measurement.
{"formula": "Ba3ReO5Cl2", "space_group": "Cmcm", "property": "relaxed structure and formation energy", "method": {"name": "r²SCAN", "program": "dft", "known_error": "On oxides and halides in our tests, it missed measured formation enthalpies by 0.07 eV per atom and volumes by 1% on average. Its competing phases and elements may have used any of our builds. Put on one zero, their energies agreed within 0.13 meV per atom in nine of ten, but about one magnetic run in fifty ended in another state."}, "notes": ["A learned potential took the relaxation's first steps, and DFT finished it. No distortion of lower symmetry was looked for, except any that an order of spins or orbitals brings, so the crystal may be unstable against one.", "The values with spin–orbit coupling rest on a further run, with no atom moved and the spins started along c. All the others leave it out.", "The hull is built from a list of measured and predicted phases of these elements, in the same method. Most of those were relaxed by a learned potential and then loosely by DFT, which in a few left the potential's cell as it was.", "In our tests the cohesive energies of 22 transition metals missed by 0.4 eV per atom on average, and a compound carries its elements' errors in proportion.", "A label such as Ba1 counts that element's sites, in the structure's order.", "The formation energy is relative to bcc Ba, hcp Re, O₂ molecules and Cl₂ molecules.", "Our list of phases has no other structure of this formula, so none was compared.", "Its gap is called direct or indirect in the zone of the magnetic cell, which is twice as large as the crystal's primitive cell and folds its bands.", "The magnetic orders were compared without spin–orbit coupling, which is strong on Re, and can change which is lowest.", "r²SCAN can choose the wrong magnetic order, or give one to a crystal that really has none."], "caution": "Some of these results are doubtful; see the notes after them.", "values": {"formation_energy_eV_per_atom": -2.701, "energy_above_hull_meV_per_atom": 0, "cohesive_energy_eV_per_atom": 5.47, "band_gap_eV": 1.37, "gap_is_direct": false, "least_direct_gap_eV": 1.38, "density_g_per_cm3": 5.34, "volume_Å3_per_atom": 21.17, "magnetic_order": "antiferromagnetic", "kind_of_order_is_decided_in_this_method": true, "net_moment_μB_per_formula_unit": 0.0, "formation_energy_with_spin_orbit_eV_per_atom": -2.696, "band_gap_with_spin_orbit_eV": 1.29, "dimensions_of_bonding": 3, "is_polar": false, "nearest_neighbours_Å": {"Re–O": 1.71, "Ba–O": 2.62, "Ba–Cl": 3.18}, "neighbours": {"Ba1": "5 O (4 at 2.70 and 1 at 2.98 Å) and 4 Cl at 3.18 Å", "Ba2": "4 O at 2.62 Å, 4 Cl (1 at 3.25, 2 at 3.63 and 1 at 3.93 Å) and 3 Re (1 at 3.69 and 2 at 3.94 Å) [2 more O at 3.80 Å]", "Re": "5 O (1 at 1.71 and 4 at 1.91 Å) [ReO₅ square pyramid]", "O1": "1 Re at 1.71 Å and 1 Ba at 2.98 Å", "O2": "1 Re at 1.91 Å and 3 Ba (2 at 2.62 and 1 at 2.70 Å)", "Cl1": "6 Ba (2 at 3.18 and 4 at 3.63 Å, the nearest two 180° apart)", "Cl2": "6 Ba (2 at 3.18, 2 at 3.25 and 2 at 3.93 Å)"}, "lowest_mixture_of_other_formulas": [{"formula": "Ba5Re3O15Cl", "space_group": "P6_3cm", "share_of_atoms": 0.418, "formation_energy_eV_per_atom": -2.59, "structure_is_from": "the Materials Project"}, {"formula": "Ba4OCl6", "space_group": "P6_3mc", "share_of_atoms": 0.301, "formation_energy_eV_per_atom": -2.983, "structure_is_from": "the Materials Project"}, {"formula": "Ba11Re4O24", "space_group": "I4_1/a", "share_of_atoms": 0.27, "formation_energy_eV_per_atom": -2.668, "structure_is_by_analogy": true}, {"formula": "Re", "share_of_atoms": 0.011}], "energy_above_that_mixture_meV_per_atom": 0}, "structure": {"cell": {"a": 5.808, "b": 13.97, "c": 11.478}, "sites": [["Ba", "4c", 0, 0.0986, 0.25], ["Ba", "8f", 0, 0.3477, 0.0422], ["Re", "4c", 0, 0.763, 0.25], ["O", "4c", 0, 0.8854, 0.25], ["O", "16h", 0.2217, 0.2771, 0.6374], ["Cl", "4a", 0, 0, 0], ["Cl", "4c", 0, 0.506, 0.25]], "relaxed_in": "r²SCAN", "before_relaxation": {"source": "a calculated one from the Open Quantum Materials Database", "space_group": "Cmcm", "cell": {"a": 5.797, "b": 13.954, "c": 11.464}, "sites": [["Ba", "4c", 0, 0.0963, 0.25], ["Ba", "8f", 0, 0.3494, 0.0438], ["Re", "4c", 0, 0.7623, 0.25], ["O", "4c", 0, 0.8869, 0.25], ["O", "16h", 0.2243, 0.2787, 0.6361], ["Cl", "4a", 0, 0, 0], ["Cl", "4c", 0, 0.5057, 0.25]]}}, "notes_on_the_results": {"notes": ["Through its 5 O and 4 Cl, Ba1 shares faces with 4 Ba, edges with 6 Ba and 2 Re, and corners with 4 Ba and 1 Re. Through its 4 O and 4 Cl, Ba2 shares faces with 3 Ba, edges with 5 Ba and 1 Re, and corners with 8 Ba and 2 Re. Through its 5 O, Re shares edges with 4 Ba, and corners with 5 Ba.", "The relaxed crystal is itself among the listed phases, one from OQMD.", "Without a U, the gap in r²SCAN of a compound with moments on an open d shell can be several times too narrow."]}, "run_times": {"relaxation_and_ground_state": ["The learned potential PET-MAD, first guess at the structure, which DFT may not use (22 atoms): 17 s on 4 vCPUs (AMD EPYC).", "r²SCAN single point, 5 runs (22 atoms, 24 k-points): from 14 s (light settings) to 32 s (spin-polarised, light settings) on 4 vCPUs (Intel Xeon), summing to 2.0 min.", "r²SCAN single point, 8 runs (spin-polarised): from 12 s (44 atoms, 12 k-points, light settings) to 53 s (22 atoms, 80 k-points) on 16 vCPUs (Intel Xeon), summing to 3.4 min.", "r²SCAN relaxation (22 atoms, 24 k-points, spin-polarised, 6 steps): 23 s on 16 vCPUs (Intel Xeon).", "r²SCAN single point with band energies, 4 runs (44 atoms, spin-polarised): from 56 s (48 k-points, bands at 10 k-points) to 3.3 min (48 k-points, bands at 60 k-points) on 16 vCPUs (Intel Xeon), summing to 6.9 min.", "r²SCAN+SOC single point with band energies (44 atoms, 12 k-points, bands at 11 k-points): 93 s on 16 vCPUs (Intel Xeon).", "Together these used 3.4 vCPU-hours."]}}